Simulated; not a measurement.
{"formula": "Bi2W2O9", "space_group": "Pbcn", "property": "point defect", "of": {"defect": "W on Bi's site"}, "method": {"name": "HSE06 supercell at one k-point, with the atoms held where r²SCAN left them after a search in PBEsol, and corrected for its size", "program": "VASP 6.6.1, with our DFT code for the band gap and the permittivities, and pydefect 0.10.1 for the correction", "known_error": "This sort of defect wasn't checked systematically, but donors' levels deeper than 0.1 eV were 0.3 eV from measured ones on average, and anion vacancies' 0.5 eV."}, "notes": ["Charges from +3 to +1 were calculated, in a supercell of 208 atoms whose images lie 10.9 Å apart. There, at one mean-value k-point, away from Γ, VASP relaxed nine defect structures with PBEsol, and then, with r²SCAN, the best at each charge that the defect held. A relaxation stops, often at its first step in the second functional, once it is predicted to gain under 4 meV more in the first or 8 meV in the second, and that gain is counted. One that runs out of steps may have up to 50 meV left. The size correction (after Kumagai and Oba) uses a static permittivity of 31 to 56 by axis. Of two sites it is on the one that is lowest at a charge of +3, by 0.03 eV in PBEsol. Its other charges were started only there, and on another site its levels may differ.", "Where W has a partly filled d or f shell, its levels are less sure, since its structures and spins come from semilocal functionals, and a hybrid too can misplace such a shell.", "Each charge's spin was chosen at a k-point that splits degenerate levels, and in PBEsol unless another came close there, so a higher one may be the true one. Only the nearest neighbours are listed, so longer bonds may be left out.", "In such a compound of Bi and W, HSE06's gap may be too wide as well as too narrow, and the levels' depths err with it."], "caution": "Some of these results are doubtful; see the notes after them.", "structure": {"cell": {"a": 23.836, "b": 5.436, "c": 5.458}, "sites": [["Bi", "8d", 0.1963, 0.2282, 0.1342], ["W", "8d", 0.0764, 0.2543, 0.6666], ["O", "4c", 0, 0.6911, 0.25], ["O", "8d", 0.0655, 0.0424, 0.4254], ["O", "8d", 0.0879, 0.4694, 0.9937], ["O", "8d", 0.1515, 0.1809, 0.7268], ["O", "8d", 0.2498, 0.012, 0.4141]], "relaxed_in": "r²SCAN", "starting_structure": "a measured one from the Crystallography Open Database"}, "values": {"host_band_gap_eV": 3.57, "stable_charges": null, "transition_levels": [{"charges": "+3/+2", "above_valence_band_eV": 2.57, "below_conduction_band_eV": 0.99}, {"charges": "+2/+1", "above_valence_band_eV": null, "below_conduction_band_eV": null}, {"charges": "+1/0", "above_valence_band_eV": null, "below_conduction_band_eV": null}]}, "ground_state": {"method": "r²SCAN", "program": "our DFT code", "energy_above_hull_meV_per_atom": 0, "magnetic_order": "none"}, "notes_on_the_results": {"notes": ["VASP then ran HSE06 on two of the defect's structures and on the perfect cell, with the atoms held. Those are the states that were stable in r²SCAN or might become so, with any other spin that lay lowest in PBEsol but that neither of the two could hold, and the hybrid hasn't tested any other charge. The valence-band top is the perfect cell's highest level, moved by r²SCAN's step from its k-point to the true top, and the gap of 3.6 eV is HSE06's by our DFT code. These values leave out spin–orbit coupling, which narrows the ground state's gap by 0.09 eV.", "As the Fermi level rises through the gap, the defect's charge seems to go from +3 to +2, then +1, then 0. (+3/+2) lies 2.57 eV above the valence-band top and 0.99 eV below the conduction-band bottom. (+2/+1) isn't settled: at a charge of +1, a further electron may well be held like the one before it, but this method can't show by how much. (+1/0) isn't settled: at a charge of +1, a further electron may well be held like the one before it, but this method can't show by how much. It isn't known whether the defect can turn negative.", "Counting from the valence-band top, the study from r²SCAN's energies, in the same gap, has (+3/+2) at 2.66 eV; (+2/+1) not settled; (+1/0) not settled. That study's energy at a charge of +2 isn't plain r²SCAN's, whose self-interaction tends to spread a carrier. The trapped electron's energy is taken from its orbital, as calculated in the same structure without that carrier. Not all of that study's levels are settled.", "At a charge of +3, it has 6 O at 1.81 to 2.06 Å, where Bi had 6 O at 2.18 to 2.52 Å, and lies 0.4 Å off the site, and 3 O atoms have moved 0.6 to 0.8 Å towards the defect's site. At a charge of +2, with one unpaired electron and 83% of the atoms' spin on one W, it has 6 O at 1.87 to 2.07 Å, where Bi had 6 O at 2.18 to 2.52 Å, and lies 0.4 Å off the site.", "With self-interaction taken out, the study in r²SCAN traps an electron 0.90 eV from the conduction-band bottom, at a charge of +2. Methods can differ by half an eV or more on such a carrier, even on one structure.", "The remaining notes are on the crystal's structure and ground state.", "The crystal's relaxation began in space group Pna2_1 with 52 atoms in the primitive cell, and ended within 0.03 Å of the higher symmetry of space group Pbcn.", "Without spin–orbit coupling, a wide gap in r²SCAN of an oxide of Bi is typically within about 10% of the measured edge of absorption."]}, "run_times": {"this_property": ["Our DFT code, r²SCAN single point (52 atoms, 18 k-points): 45 s on 4 vCPUs (AMD EPYC).", "Our DFT code, r²SCAN single point (52 atoms, 50 k-points): 35 s on 16 vCPUs (AMD EPYC).", "Our DFT code, HSE06 single point with band energies (52 atoms, 18 k-points, bands at 4 k-points): 6.8 min on 32 vCPUs (AMD EPYC).", "Our DFT code, r²SCAN single point with band energies (52 atoms, 30 k-points, bands at 4 k-points): 36 s on 16 vCPUs (AMD EPYC).", "Our DFT code, r²SCAN DFPT Γ-point phonons, permittivity and Born charges with their ground state (52 atoms, 24 k-points, further k-points of its own for the field's response): 12 min on 16 vCPUs (AMD EPYC).", "pydefect, finite-size charge corrections, 19 runs: 2 to 14 s each on 4 vCPUs, summing to 95 s.", "Its runs, timed or not, include those on the perfect crystal, and the semilocal search for the defect's structures."]}}